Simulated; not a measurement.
{"formula": "Ba4B11O20F", "space_group": "Cmc2_1", "property": "relaxed structure and ground state", "method": {"name": "HSEsol", "program": "dft", "in_general": "The crystal is relaxed with density functional theory in a plane-wave PAW code, using HSEsol, a hybrid of PBEsol with a quarter of exact exchange at short range, with spin. DFT starts from a learned potential's guess (PET-MAD or PET-OMat) where that lies near the starting structure, and from the starting structure too where the guess goes far. A few collinear magnetic orders are tried wherever a moment survives, and the relaxation keeps the starting symmetry unless such an order lowers it. All this is at 0 K, for perfectly ordered crystals, without zero-point energy, spin–orbit coupling, a Hubbard U or long-range dispersion forces. Here r²SCAN relaxes each crystal first and searches its magnetic orders. HSEsol then relaxes it again on a coarser k-mesh, and its energy is corrected to the usual mesh by the change that r²SCAN shows between the two. In HSE06, where we tested it, that leaves an error of about 2 meV per atom in an insulator, and up to 20 in a metal. Where both functionals give a crystal no moments and a gap of over 0.15 eV, and r²SCAN shows that the coarser mesh displaces its structure, that is corrected in the same way.", "caveats": ["HSEsol keeps HSE06's screening length, which HSE06's authors chose partly by its agreement with 13 solids' measured band gaps, and this crystal may have been among them."]}, "values": {"volume_Å3_per_atom": 11.88, "density_g_per_cm3": 3.91, "formation_energy_eV_per_atom": -2.886, "band_gap_eV": 6.7, "least_direct_gap_eV": 6.7, "magnetic_order": "none"}, "structure": {"cell": {"a": 18.734, "b": 10.64, "c": 8.581}, "sites": [["Ba", "4a", 0, 0.087, 0], ["Ba", "4a", 0, 0.3278, 0.3674], ["Ba", "8b", 0.173, 0.2509, 0.7033], ["B", "4a", 0, 0.327, 0.7762], ["B", "8b", 0.0652, 0.4159, 0.0086], ["B", "8b", 0.1484, 0.2533, 0.1014], ["B", "8b", 0.1636, 0.0997, 0.3133], ["B", "8b", 0.1804, 0.0315, 0.0488], ["B", "8b", 0.1896, 0.4673, 0.0274], ["O", "4a", 0, 0.2426, 0.661], ["O", "4a", 0, 0.4758, 0.0512], ["O", "8b", 0.063, 0.3667, 0.8462], ["O", "8b", 0.0801, 0.3125, 0.1133], ["O", "8b", 0.122, 0.4881, 0.5157], ["O", "8b", 0.1425, 0.1426, 0.0014], ["O", "8b", 0.1548, 0.0806, 0.4685], ["O", "8b", 0.1657, 0.0009, 0.2134], ["O", "8b", 0.1723, 0.2188, 0.2597], ["O", "8b", 0.2028, 0.3406, 0.0364], ["O", "8b", 0.243, 0.4464, 0.5293], ["F", "4a", 0, 0.0872, 0.2958]], "relaxed_in": "HSEsol", "starting_structure": "a measured one from the Crystallography Open Database", "before_relaxation": {"space_group": "Cmc2_1", "cell": {"a": 18.811, "b": 10.715, "c": 8.603}, "sites": [["Ba", "4a", 0, 0.0865, 0], ["Ba", "4a", 0, 0.3266, 0.3717], ["Ba", "8b", 0.1743, 0.2508, 0.7132], ["B", "4a", 0, 0.3301, 0.7835], ["B", "8b", 0.0645, 0.4166, 0.0134], ["B", "8b", 0.1469, 0.2542, 0.1118], ["B", "8b", 0.1617, 0.0993, 0.3238], ["B", "8b", 0.1805, 0.0322, 0.059], ["B", "8b", 0.1903, 0.4664, 0.0361], ["O", "4a", 0, 0.2413, 0.6697], ["O", "4a", 0, 0.4785, 0.0554], ["O", "8b", 0.0621, 0.3686, 0.8509], ["O", "8b", 0.079, 0.3133, 0.1162], ["O", "8b", 0.1223, 0.4896, 0.5211], ["O", "8b", 0.143, 0.1431, 0.0106], ["O", "8b", 0.1534, 0.0794, 0.4788], ["O", "8b", 0.1665, 0.0025, 0.2238], ["O", "8b", 0.168, 0.2201, 0.2725], ["O", "8b", 0.2033, 0.3413, 0.0495], ["O", "8b", 0.2431, 0.4474, 0.5357], ["F", "4a", 0, 0.0881, 0.2976]]}}, "measured": ["Measured at an unlisted temperature: a = 18.811 Å, b = 10.715 Å and c = 8.603 Å (Wu et al., Journal of the American Chemical Society, 2013; COD 4119492). The relaxed volume is 1.4% smaller. In the measured cell, the relaxed fractional coordinates put every atom within 0.10 Å of its measured place."], "notes_on_the_results": {"notes": ["Relaxed Ba₄B₁₁O₂₀F: space group Cmc2_1, 72 atoms in the primitive cell, 11.88 Å³ per atom, 3.91 g/cm³", "Neighbours: Ba1 has 2 F at 2.54 and 2.55 Å and 9 O at 2.73 to 3.46 Å [3 more O at 3.72 to 3.77 Å]. Ba2 has 7 O (4 at 2.62 to 2.68 and 3 at 3.12 to 3.14 Å) and 1 F at 2.63 Å [4 more O at 3.46 to 3.55 Å]. Ba3 has 10 O at 2.68 to 3.26 Å [3 more O at 3.82 to 3.90 Å]. B1, B4 and B6 have 3 O at 1.34 to 1.39 Å. B2, B3 and B5 have 4 O at 1.43 to 1.49 Å. O1 has 1 B at 1.34 Å and 4 Ba (1 at 2.68, 2 at 3.26 and 1 at 3.35 Å). O2 and O4 have 2 B at 1.43 to 1.45 Å (117 to 118° apart) and 2 Ba (1 at 2.62 to 2.65 and 1 at 2.99 to 3.14 Å). O3, O7, O8, O9 and O11 have 2 B at 1.36 to 1.49 Å (116 to 128° apart) and 1 Ba at 2.68 to 2.96 Å. O5 and O10 have 2 B at 1.36 to 1.49 Å (116 to 121° apart) and 2 Ba at 2.90 to 3.14 Å. O6 has 2 B at 1.44 and 1.46 Å (117° apart) and 2 Ba at 2.73 and 2.86 Å. F has 3 Ba (1 at 2.54, 1 at 2.55 and 1 at 2.63 Å). The shortest Ba–B distance is 3.20 Å.", "DFT ends in this structure both from the starting structure and from a learned potential's guess. Those two relaxations were in r²SCAN, from whose result HSEsol went on.", "Formation energy: −2.886 eV per atom, from bcc Ba (space group Im-3m), α-rhombohedral B (space group R-3m), O₂ molecules and F₂ molecules.", "Magnetism: no moments.", "r²SCAN had relaxed the crystal to 12.14 Å³ per atom.", "Band gap (HSEsol): 6.70 eV, direct, at Γ. The valence bands are as high at a point near k = (0.49, 0, 0.31), to within 0.01 eV. On this structure r²SCAN's gap is 5.70 eV, and direct. Here k is in the reciprocal axes of the conventional cell."]}, "run_times": {"this_calculation": ["The learned potential PET-MAD, first guess at the structure, which DFT may not use (72 atoms): 32 s on 4 vCPUs (AMD EPYC).", "r²SCAN single point, 4 runs (72 atoms): from 27 s (16 k-points, spin-polarised) to 55 s (48 k-points) on 16 vCPUs, summing to 2.6 min.", "r²SCAN single point (72 atoms, 6 k-points): 22 s on 4 vCPUs (AMD EPYC).", "r²SCAN relaxation, 2 runs (72 atoms): 22 s (8 k-points, 6 steps) and 41 s (16 k-points, 7 steps) on 16 vCPUs (AMD EPYC).", "HSEsol relaxation (72 atoms, 6 k-points, 9 steps): 27 min on 32 vCPUs (Intel Xeon).", "r²SCAN single point with band energies, 2 runs (72 atoms, 16 k-points): 57 s (bands at 14 k-points) and 66 s (bands at 40 k-points) on 16 vCPUs (Intel Xeon).", "HSEsol single point with band energies (72 atoms, 9 k-points, bands at 1 k-point): 2.5 min on 32 vCPUs (AMD EPYC).", "Together these used 17 vCPU-hours."]}}